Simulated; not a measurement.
{"formula": "Cs2Pb2Br5F", "space_group": "Amm2", "property": "refractive index and optical absorption", "method": {"name": "r²SCAN with spin–orbit coupling, by independent particles, with the shift that would give HSE06's gap without the coupling, and without excitons, local fields or phonons", "program": "dft", "known_error": "In our tests it missed 15 measured gaps of compounds of Tl, Pb or Bi by 0.4 eV on average, mostly too low, and eight refractive indices were 4% too high."}, "notes": ["Each transition is smeared by 0.1 eV, which limits how well an onset is placed.", "In our tests on five halides of Tl or Pb, HSE06's gap with the coupling was 0.4 to 1.0 eV narrower than the measured one.", "The remaining notes are on the crystal's structure and ground state.", "Without spin–orbit coupling, the gap in r²SCAN+rVV10 of a halide of Tl or Pb is typically about 10% too narrow.", "With spin–orbit coupling a gap in r²SCAN+rVV10 is usually too narrow, so it needn't be nearer the real one than the gap without."], "caution": "Some of these results are doubtful; see the notes after them.", "values": {"refractive_index_at_long_wavelengths": 2.1, "electronic_permittivity": 4.39, "refractive_index_at_589_nm": 2.32, "refractive_index_at_589_nm_by_polarisation": {"along a": 2.49, "along b": 2.02, "along c": 2.41}, "birefringence_at_long_wavelengths": 0.284, "birefringence_at_589_nm": 0.466, "abbe_number": null, "onset_of_direct_absorption_at_1_per_μm_eV": 1.8, "onset_above_band_gap_eV": 0.1, "onset_of_direct_absorption_at_10_per_μm_eV": 2.87, "direct_absorption_at_589_nm_per_μm": 2.6, "efficiency_of_an_ideal_solar_cell_0.5_μm_thick_by_direct_absorption_percent": 25.4}, "structure": {"cell": {"a": 5.93, "b": 10.305, "c": 11.719}, "sites": [["Cs", "2a", 0, 0, 0], ["Cs", "2a", 0, 0, 0.4361], ["Pb", "4e", 0.5, 0.21, 0.6848], ["Br", "2b", 0.5, 0, 0.2322], ["Br", "4d", 0, 0.2104, 0.7037], ["Br", "4e", 0.5, 0.2052, 0.9476], ["F", "2b", 0.5, 0, 0.6084]], "relaxed_in": "r²SCAN+rVV10", "starting_structure": "a calculated one, made by putting other elements into a structure from the Materials Project or the Crystallography Open Database and relaxing it with the learned potential PET-OMat"}, "ground_state": {"method": "r²SCAN+rVV10", "program": "dft", "energy_above_hull_meV_per_atom": 40, "magnetic_order": "none"}, "notes_on_the_results": {"notes": ["Every transition is moved up by 0.29 eV, which without the coupling would make the least direct gap 2.76 eV, as in HSE06. The coupling narrows r²SCAN's least direct gap by 1.06 eV, to 1.41 eV, which the shift makes 1.70 eV. The band gap is taken as 1.70 eV too, since the change in r²SCAN's would leave the one in HSE06 at 1.74 eV, above that direct gap.", "Some polarisation reaches 1 per μm at 1.76 eV, and at 2.20 eV all of them do, a spread of 0.44 eV. By axis, it is first reached at 1.76 eV along a, 2.20 eV along b and 1.80 eV along c.", "Up to 9 eV, the mean ε₂, smoothed by 0.1 eV, has peaks of 4.0 at 4.0 eV and 3.4 at 8.2 eV.", "Light of 589 nm lies above the direct gap, so the index there is the real part of a complex one, which we haven't tested and which can change fast with the wavelength. The mean index rises by 0.0492 from 656 to 486 nm, for an Abbe number of 26.8, which doesn't count, since the crystal absorbs at or near those wavelengths.", "Sunlight (AM1.5G) offers 22.4 mA/cm² above the band gap of 1.70 eV, of which a film 500 nm thick on a mirror, with no reflection at its front, absorbs 19.7. With only the radiative loss of a perfect absorber with that gap, a film's efficiency would be 25.4%.", "Without the coupling, by the same functional and shift, absorption would reach 1 per μm at 2.81 eV, which is 0.08 eV above its band gap of 2.73 eV; the spread between polarisations would be 0.29 eV; the index at 589 nm would be 2.15; the Abbe number would be 8.3; a film's efficiency would be 6.9%.", "The remaining notes are on the crystal's structure and ground state.", "The crystal's relaxation moved far from the starting structure."]}, "run_times": {"this_property": ["r²SCAN single point, 2 runs (10 atoms): 13 s (32 k-points) and 22 s (120 k-points) on 4 vCPUs (Intel Xeon).", "r²SCAN single point with band energies, 2 runs (10 atoms, 32 k-points): 23 s (bands at 15 k-points) and 31 s (bands at 47 k-points) on 4 vCPUs (Intel Xeon).", "HSE06 single point with band energies (10 atoms, 36 k-points, bands at 5 k-points): 9 s on 16 vCPUs (AMD EPYC).", "r²SCAN+SOC single point with band energies (10 atoms, 32 k-points, with a search for the band edges over many further k-points): 11 s on 16 vCPUs (AMD EPYC).", "r²SCAN+SOC single point with independent-particle optics (10 atoms, 64 k-points, 1,728-point k-mesh for the optics, 210 bands): 4.9 min on 16 vCPUs (AMD EPYC).", "r²SCAN single point with independent-particle optics (10 atoms, 64 k-points, 1,728-point k-mesh for the optics, 105 bands): 2.1 min on 16 vCPUs (Intel Xeon).", "r²SCAN single point with independent-particle optics (10 atoms, 48 k-points, 12-point k-mesh for the optics, 105 bands, k·p interpolation between the k-points): 1.7 min on 4 vCPUs (Intel Xeon).", "Together these used 2.2 vCPU-hours."]}}